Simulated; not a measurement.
{"formula": "SrCuMnTe3", "space_group": "P2_1/m", "property": "magnetic moments under pressure", "method": {"name": "r²SCAN+rVV10, from cells of slightly less and more volume with the shape and atoms relaxed, at 0 K", "program": "dft", "known_error": "In our tests of r²SCAN on three strongly magnetic metals, the net moment's fall with pressure was within 12% of the measured one in two of them, but three times too small in YFe₂, and in 29 crystals whose d ln m/d ln V was 1 or more, another meta-GGA found no magnetic order in half, and typically differed by a factor of two in the rest."}, "notes": ["The values leave out spin–orbit coupling.", "The remaining notes are on the crystal's structure and ground state.", "r²SCAN+rVV10 can give a metal moments that are too large, or that the real one lacks, and can choose the wrong order."], "values": {"log_moment_slope_with_log_volume": 0.2, "hydrostatic_bulk_modulus_GPa": 36.0}, "structure": {"cell": {"a": 8.686, "b": 4.173, "c": 9.348, "beta": 103.9}, "sites": [["Sr", "2e", 0.186, 0.25, 0.2484], ["Cu", "2e", 0.0654, 0.25, 0.5749], ["Mn", "2e", 0.6691, 0.25, 0.1492], ["Te", "2e", 0.1131, 0.25, 0.8687], ["Te", "2e", 0.5539, 0.25, 0.8433], ["Te", "2e", 0.7592, 0.25, 0.4604]], "relaxed_in": "r²SCAN+rVV10", "starting_structure": "a calculated one from the Alexandria database"}, "ground_state": {"method": "r²SCAN+rVV10", "program": "dft", "energy_above_hull_meV_per_atom": 74, "magnetic_order": "ferromagnetic"}, "notes_on_the_results": {"notes": ["With 2% less and more volume (steps of 0.02 in ln V), and the shape and atoms relaxed, in the same magnetic order, the pressure changes by +0.74 and −0.70 GPa, which is a bulk modulus of 36.0 GPa. Each 1% of volume changes a by 0.68%, b by 0.07% and c by 0.28%, and the angles too.", "The integral of the spin density's size, which is 0.80 μB per atom, changes by −0.35% when squeezed and by +0.46% when stretched, so d ln m/d ln V is 0.20. The net moment changes by −0.045 and +0.036 μB per formula unit."]}, "run_times": {"this_property": ["r²SCAN+rVV10 relaxation in a fixed cell, 9 runs (12 atoms, 294 k-points, spin-polarised): from 34 s (3 steps) to 2.5 min (4 steps) on 16 vCPUs, summing to 13 min."]}}